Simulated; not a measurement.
{"what": "The passage of one Ta atom through monolayer 1H-WSe₂ with two neighbouring empty Se columns.", "series": ["Metals through monolayer 1H-WSe₂ with two neighbouring empty Se columns (the metal changes)", "Ta through openings in monolayer 1H-WSe₂ (the opening changes)"], "method": "Plane-wave PAW DFT in our DFT code, with a smooth cutoff about 450 eV, Gaussian smearing of 0.01 eV, a dipole correction and a search for lower electronic states at each minimum and top. Structures, and every value that names no other method, are from r²SCAN+rVV10 on Γ alone, at its own lattice constant. The values of HSE06+rVV10, rev-vdW-DF2, RPBE are single points at those structures, and not their own minima or saddles. HSE06's rVV10 has our DFT code's own fitted damping. RPBE has no dispersion. Each value under energies includes the change that r²SCAN+rVV10 gave on a Γ-centred 3×3 k-mesh. The periodic cell is neutral, with one guest, and the sheet free-standing, with no substrate, metal film or field. Energies are static, with no zero-point or thermal terms, and with collinear spin and no spin–orbit coupling.", "search": "The learned potential PET-MAD-S 1.6 proposed the structures: it dropped the atom on up to ten spots of each face (or of one, where they're alike) and put it at 16 random places in the sheet, all within 3.1 Å of the defect's middle, and relaxed 14 ways through, of which 2 had their minima relaxed in DFT. The minima and tops given here were then relaxed in r²SCAN+rVV10, with every atom free and the cell fixed, the tops by a climbing elastic band. The atom was also dropped into the widest channel in r²SCAN+rVV10 itself. The path is the lowest over all those hops, which may be joined through copies by symmetry. Hops that looked far lower than the highest weren't climbed. No path was tried on which the atom stays behind in place of one of the sheet's, so a lower route may exist. The landings and the path were chosen on the coarser k-mesh. In choosing the deepest minimum, one more within 0.15 eV of the lowest was also compared on the finer one.", "lab_check": "The barriers are unchecked, as we found no measured one for a metal's passage through a known opening. Against related measurements, mostly on supported sheets or bulk crystals, r²SCAN+rVV10 missed two of our marks. Taking a top under the free atom's energy plus 0.3 eV as passable, it gave 4 of 5 reported outcomes (3 of them inferred with DFT's help), but not the only one that was blocked, Au at bilayer silica. For K on graphene it gave a binding 46% (0.46 eV) stronger, and a height just over 7% lower, than those on graphite, against marks of 25% and 7%. It met our marks on 6 bond lengths in graphene's holes (1.2% off on average; 4 are EXAFS fits of N-doped carbon powders) and on adatoms' sites and magnetism (5 of 6 right, but not Co's site).", "known_errors": "The search can miss a lower path or minimum. A second one, with other random starts and twice the effort, moved 5 of 58 random cases' barriers by over 0.1 eV: one down by 0.4 eV (53%), and four up by 8 to 14%. Another learned potential led DFT to a barrier over 0.1 eV lower in 2 of 27 (by 4 to 5%), and to such a deeper minimum in 1 of 28 (by 7% of its binding). Cells about twice as large moved 10 barriers by 0.05 eV on average (1.5% of their mean, but 45% of the smallest), and their binding energies by up to 7%, though the cases that depend most on the k-mesh weren't among them. In 4 cases VASP, on the same structures, differed by up to 0.02 eV in the barrier (at most 8%) and up to 0.13 eV in the binding energy (29% of that one).", "definitions": "A minimum counts if the guest has pulled none of the sheet's atoms from its place and lies within 3.9 Å of the defect's axis, or else only where no other was found. A landing is the lowest such one that an atom dropped from that side relaxed into, which can lie within the sheet, or at which the proposed paths stopped at over 2.2 Å from the middle on that side, if the way from there has the same top. A barrier is the path's top over that landing, so it leaves out the energy to get away again afterwards. The binding energy is the free atom's and the empty sheet's, less that of the deepest minimum that counts, which needn't lie on the path. A height is over the sheet's middle plane, as that lies about the atom. The solid metal is bcc Ta.", "empty_sheet": {"cell": "W27Se50", "unstrained_lattice_constant_A": 3.299, "faces_are_alike": true, "widest_straight_channel_radius_to_the_nuclei_A": 1.65, "cell_moment_muB": {"r²SCAN+rVV10": 0.0, "HSE06+rVV10": 0.0, "rev-vdW-DF2": 0.0, "RPBE": 0.0}, "highest_filled_and_lowest_empty_level_from_the_upper_vacuum_eV": {"r²SCAN+rVV10": [-5.37, -4.51], "HSE06+rVV10": [-5.61, -4.37]}, "about": "This is the lowest form that was found from starts near the plain cut. One whose atoms have hopped to other sites could be lower.", "largest_move_as_the_opening_relaxed_A": 0.38}, "free_atom_moment_muB": {"r²SCAN+rVV10": 3.0, "HSE06+rVV10": 3.0, "rev-vdW-DF2": 3.0, "RPBE": 3.0}, "outcome": "In r²SCAN+rVV10 the opening holds the atom 5.2 eV more tightly than the perfect sheet does, so getting away costs more than passing.", "energies": {"barrier_from_above_eV": {"r²SCAN+rVV10": 1.29, "HSE06+rVV10": 1.3, "rev-vdW-DF2": 1.27, "RPBE": 1.38}, "binding_energy_eV": {"r²SCAN+rVV10": 7.2, "HSE06+rVV10": 7.41, "rev-vdW-DF2": 7.03, "RPBE": 6.04}, "top_over_the_free_atom_eV": {"r²SCAN+rVV10": -5.91, "HSE06+rVV10": -6.11, "rev-vdW-DF2": -5.76, "RPBE": -4.66}, "deepest_minimum_over_the_solid_metal_eV": {"r²SCAN+rVV10": 1.11}, "top_over_the_solid_metal_eV": {"r²SCAN+rVV10": 2.39}, "deepest_minimum_over_an_adatom_on_the_perfect_sheet_eV": {"r²SCAN+rVV10": -5.21, "HSE06+rVV10": -5.56, "rev-vdW-DF2": -5.21, "RPBE": -4.85}, "top_over_an_adatom_on_the_perfect_sheet_eV": {"r²SCAN+rVV10": -3.92, "HSE06+rVV10": -4.26, "rev-vdW-DF2": -3.94, "RPBE": -3.47}}, "agreement": {"barrier_from_above": "The 4 functionals span 0.11 eV (9% of r²SCAN+rVV10's value), and agree on the sign.", "binding_energy": "The 4 functionals span 1.37 eV (19% of r²SCAN+rVV10's value), and agree on the sign.", "top_over_the_free_atom": "The 4 functionals span 1.45 eV (25% of r²SCAN+rVV10's value), and agree on the sign."}, "rates": {"about": "log₁₀ of the passages a second of an atom at the upper landing, by Arrhenius's law with an assumed, and not calculated, attempt frequency of 10¹³ per second. It leaves out getting away on the far side, and the atom's leaving by easier ways.", "at_100_C": {"r²SCAN+rVV10": -4.4, "HSE06+rVV10": -4.6, "rev-vdW-DF2": -4.2, "RPBE": -5.6, "spread_in_decades": 1.5}, "at_400_C": {"r²SCAN+rVV10": 3.3, "HSE06+rVV10": 3.3, "rev-vdW-DF2": 3.5, "RPBE": 2.7, "spread_in_decades": 0.8}}, "landing_from_above": {"height_A": 1.62, "nearest_neighbours_A": {"W": [2.57, 2.57, 2.58], "Se": [2.72, 3.0, 3.09]}, "guest_hirshfeld_moment_muB": 0.01, "guest_bader_charge_e": 0.77, "sheet_bonds_opened": ["W–W from 2.80 to 3.36 Å"], "largest_move_of_a_sheet_atom_A": 0.51, "cell_moment_muB": {"r²SCAN+rVV10": 1.0, "HSE06+rVV10": 1.0, "rev-vdW-DF2": 1.0, "RPBE": 1.0}, "highest_filled_and_lowest_empty_level_from_the_upper_vacuum_eV": {"r²SCAN+rVV10": [-4.75, -4.27], "HSE06+rVV10": [-5.0, -4.12]}}, "top_of_the_path": {"height_A": 0.85, "nearest_neighbours_A": {"W": [2.47, 2.62, 2.64, 3.35, 3.45], "Se": [2.68, 2.79]}, "guest_hirshfeld_moment_muB": 0.23, "guest_bader_charge_e": 0.89, "sheet_bonds_opened": ["W–W from 2.80 to 4.44 Å"], "sheet_bonds_made": ["Se–W from 4.11 to 2.69 Å"], "largest_move_of_a_sheet_atom_A": 1.45, "cell_moment_muB": {"r²SCAN+rVV10": 1.0, "HSE06+rVV10": 1.0, "rev-vdW-DF2": 1.0, "RPBE": 1.0}, "highest_filled_and_lowest_empty_level_from_the_upper_vacuum_eV": {"r²SCAN+rVV10": [-5.08, -4.57], "HSE06+rVV10": [-5.35, -4.46]}, "energy_of_bending_the_sheet_alone_eV": 3.12}, "path": {"about": "From above to below, in r²SCAN+rVV10, without the finer mesh. Energies count from the landing from above, and the images' include the smearing's entropy.", "steps": [{"minimum_eV": 0.0, "height_A": 1.62, "nearest_neighbours_A": {"W": [2.57, 2.57, 2.58], "Se": [2.72, 3.0, 3.09]}}, {"hop": "climbed", "top_eV": 1.25, "images_height_A": [1.62, 1.42, 1.29, 0.85, 0.49], "images_eV": [0.0, 0.26, 0.92, 1.25, 1.09], "images_cell_moment_muB": [1.0, 1.0, 1.0, 1.0, 1.0]}, {"minimum_eV": 1.09, "height_A": 0.49, "nearest_neighbours_A": {"W": [2.48, 2.5, 2.62, 3.11], "Se": [2.73, 2.74]}}, {"hop": "climbed", "top_eV": 1.25, "images_height_A": [0.49, 0.0, -0.46, -0.85, -1.32, -1.62], "images_eV": [1.09, 1.15, 1.09, 1.25, 0.85, 0.0], "images_cell_moment_muB": [1.0, 1.0, 1.0, 1.0, 1.0, 1.0], "its_dips_relaxed": [{"minimum_eV": 1.09, "height_A": -0.49, "nearest_neighbours_A": {"W": [2.48, 2.5, 2.62, 3.12], "Se": [2.73, 2.74]}}]}, {"minimum_eV": 0.0, "height_A": -1.62, "nearest_neighbours_A": {"W": [2.57, 2.57, 2.58], "Se": [2.72, 3.0, 3.09]}}], "crosses_this_far_from_the_axis_A": 1.2, "higher_paths_tops_eV": [1.58]}, "structures": {"about": "Cartesian positions in Å, from r²SCAN+rVV10, of the guest and of 24 of the sheet's atoms about its way.", "cell": [[14.846, 8.572, 0.0], [-14.846, 8.572, 0.0], [0.0, 0.0, 17.0]], "empty": ["W 4.07 -3.30 0.00", "W 2.13 -0.62 0.00", "Se 3.93 -1.40 1.64", "Se 3.93 -1.40 -1.64", "Se -3.95 1.44 1.66", "Se -3.95 1.44 -1.66", "W -0.66 -0.38 0.00", "W -2.23 2.23 0.00", "Se -2.43 4.16 1.64", "W 0.53 2.15 0.00", "Se 2.18 1.26 1.67", "Se 2.18 1.26 -1.67", "Se 0.76 4.10 1.64", "Se 0.76 4.10 -1.64", "W 3.99 2.30 0.00", "W -2.34 -3.18 0.00", "Se -0.73 -4.14 1.66", "Se -0.73 -4.14 -1.66", "W 0.82 -3.04 0.00", "Se 2.39 -4.18 1.64", "Se 2.39 -4.18 -1.64", "W -3.93 -0.43 0.00", "Se -2.17 -1.25 1.72", "Se -2.17 -1.25 -1.72"], "landing_from_above": ["Ta 0.45 -1.27 1.61", "W 4.13 -3.34 -0.02", "W 2.34 -0.67 -0.02", "Se 4.04 -1.44 1.65", "Se 4.06 -1.48 -1.72", "Se -4.03 1.46 1.64", "Se -4.03 1.47 -1.69", "W -0.95 0.01 -0.13", "W -2.33 2.30 -0.02", "Se -2.45 4.19 1.66", "W 0.54 2.21 0.01", "Se 2.13 1.21 1.72", "Se 2.20 1.28 -1.65", "Se 0.75 4.13 1.67", "Se 0.75 4.14 -1.64", "W 3.98 2.28 0.02", "W -2.35 -3.17 0.02", "Se -0.73 -4.12 1.72", "Se -0.72 -4.15 -1.64", "W 0.95 -3.23 0.02", "Se 2.50 -4.28 1.67", "Se 2.52 -4.26 -1.71", "W -4.03 -0.42 -0.04", "Se -2.27 -1.18 1.68", "Se -2.31 -1.29 -1.76"], "top_of_the_path": ["Ta 0.05 -1.03 0.95", "W 4.18 -3.38 -0.02", "W 2.50 -0.83 -0.03", "Se 4.14 -1.49 1.68", "Se 4.13 -1.54 -1.77", "Se -3.86 1.47 1.63", "Se -4.02 1.42 -1.65", "W -1.69 0.60 0.30", "W -2.48 2.82 -0.13", "Se -2.50 4.46 1.68", "W 0.38 2.27 0.00", "Se 1.85 0.98 1.70", "Se 2.15 1.18 -1.58", "Se 0.69 4.13 1.63", "Se 0.73 4.10 -1.70", "W 3.95 2.21 -0.01", "W -2.30 -3.26 0.12", "Se -0.63 -4.23 1.73", "Se -0.66 -4.13 -1.59", "W 1.07 -3.27 0.07", "Se 2.59 -4.32 1.72", "Se 2.53 -4.29 -1.69", "W -4.16 -0.58 0.05", "Se -2.40 -1.42 1.93", "Se -2.18 -1.20 -1.43"]}, "run_times": ["relaxation with r²SCAN+rVV10 in our DFT code (3 atoms): 8 s on 8 vCPUs (AMD EPYC).", "starting structures, relaxed by the learned potential PET-MAD-S 1.6 (77 atoms): 65 s on 4 vCPUs (AMD EPYC).", "r²SCAN+rVV10 relaxations in our DFT code, with searches for lower electronic states, 25 runs (77 to 78 atoms): 145 to 1,644 s each on 16 vCPUs (AMD EPYC, Intel Xeon).", "a search for resting places and paths, by the learned potential PET-MAD-S 1.6 (78 atoms): 1,141 s on 8 vCPUs (AMD EPYC).", "r²SCAN+rVV10 climbing elastic band in our DFT code, with a search for lower electronic states at its top, 4 runs (78 atoms): 1,984 to 4,999 s each on 16 vCPUs (Intel Xeon).", "single points in our DFT code, with searches for lower electronic states, by r²SCAN+rVV10, rev-vdW-DF2, RPBE, 5 runs (1 to 78 atoms): 84 to 1,773 s each on 16 vCPUs (AMD EPYC, Intel Xeon 6975P-C).", "HSE06+rVV10 single point in our DFT code, started from r²SCAN+rVV10's, with searches for lower electronic states, 2 runs (78 atoms): 47 to 52 s each on one H100.", "single points in our DFT code, with searches for lower electronic states, by r²SCAN+rVV10 (77 atoms): 1,176 s on 16 vCPUs (Intel Xeon).", "HSE06+rVV10 single point in our DFT code, started from r²SCAN+rVV10's, with searches for lower electronic states, 2 runs (1 to 77 atoms): 16 to 48 s each on one H200.", "r²SCAN+rVV10 relaxation of the solid metal in our DFT code (1 atoms): 20 s on 8 vCPUs (AMD EPYC)."]}